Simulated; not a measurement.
{"formula": "ZrSeS", "space_group": "P3m1", "property": "the gap, split-off energies, and Rashba and valley splittings of an insulator", "method": {"name": "a study of the band edges with spin–orbit coupling, starting from the crystal as relaxed in r²SCAN+rVV10", "program": "dft", "settings": {"functional": "r2SCAN"}, "run_in": "r²SCAN with spin–orbit coupling", "as_run": ["The DFT code calculated the crystal again in r²SCAN with spin–orbit coupling, self-consistently and with no atom moved."], "in_general": "The DFT code finds the band edges self-consistently with spin–orbit coupling, on the ground state's structure. A Rashba or other linear coefficient is half the slope at which the spins' branches part, from where time reversal joins them. In r²SCAN, split-off energies lie typically 5% under the measurements in Carrier and Wei (arXiv:cond-mat/0403409). One giant Rashba splitting matches Sakano's photoemission (arXiv:1205.3005). The gaps are too narrow. The DFT code gives the levels and spins. Our own scripts take their differences and slopes, and take the crystal field out of a split-off energy by Hopfield's model.", "caveats": ["Real crystals have S and Se mixed at random. This is an ordered model, with S on one side of each layer and Se on the other."]}, "notes": ["The DFT code calculated the crystal again in r²SCAN with spin–orbit coupling, self-consistently and with no atom moved."], "structure": {"cell": {"a": 3.731, "c": 6.029}, "sites": [["Zr", "1a", 0, 0, 0], ["Se", "1b", "1/3", "2/3", 0.2686], ["S", "1c", "2/3", "1/3", 0.7697]], "relaxed_in": "r²SCAN+rVV10", "starting_structure": "a calculated one from the Materials Project"}, "values": {"band_gap_with_spin–orbit_coupling_in_r²SCAN_in_eV": 0.81, "split-off_energy_of_the_valence_edge_in_r²SCAN_in_eV": 0.326, "spin_splitting_at_the_valence_edge_in_r²SCAN_in_meV": 0, "linear_coefficient_of_the_valence_edge's_spin_splitting_in_r²SCAN_in_eV_Å": 0.0, "share_of_Rashba's_pattern_in_the_valence_edge's_spins_in_r²SCAN_in_%": 0, "share_of_the_valence_edge's_spins_on_one_axis_in_r²SCAN_in_%": null, "overall_share_of_the_valence_edge's_spins_on_one_axis_in_r²SCAN_in_%": null, "split-off_energy_of_the_conduction_edge_in_r²SCAN_in_eV": null, "spin_splitting_at_the_conduction_edge_in_r²SCAN_in_meV": 0, "linear_coefficient_of_the_conduction_edge's_spin_splitting_in_r²SCAN_in_eV_Å": 0.04, "share_of_Rashba's_pattern_in_the_conduction_edge's_spins_in_r²SCAN_in_%": 0, "share_of_the_conduction_edge's_spins_on_one_axis_in_r²SCAN_in_%": null, "overall_share_of_the_conduction_edge's_spins_on_one_axis_in_r²SCAN_in_%": null, "valley_splitting_of_the_valence_edge_in_r²SCAN_in_meV": 0}, "notes_on_the_results": {"notes": ["Band gap with the coupling: 0.81 eV, indirect, from Γ to L, against 0.93 eV without it.", "Without the coupling, the valence edge at Γ has three levels within 53 meV. With it, the second pair of levels there lies 46 meV lower than the first, and the third 353 meV lower. That fits one threefold level which the crystal field has split, with a split-off energy of 326 meV, though the levels' orbitals weren't examined.", "Without the coupling, the conduction edge isn't a threefold level that lies clear of the other bands, so it gets no split-off energy.", "Spins at the valence edge: the band's two branches lie within 1 meV of each other. Near Γ they have no splitting that is linear in k, or one with a coefficient under 0.05 eV Å.", "Spins at the conduction edge: the band's two branches lie within 1 meV of each other. Near L they have no splitting that is linear in k, or one with a coefficient under 0.05 eV Å. The fit gives about 0.043, which is too small for this tool to resolve."]}, "run_times": {"this_calculation": ["r²SCAN single point, 2 runs (3 atoms): 6 s (144 k-points) and 7 s (600 k-points) on 4 vCPUs (AMD EPYC).", "r²SCAN single point with band energies, 3 runs (3 atoms, 375 k-points): from 5 s (bands at 26 k-points) to 8 s (bands at 207 k-points) on 4 vCPUs (AMD EPYC), summing to 18 s.", "r²SCAN+SOC single point with band energies (3 atoms, 243 k-points, with a search for the band edges over many further k-points): 11 s on 4 vCPUs (AMD EPYC).", "Together these used 2.8 vCPU-minutes."]}}